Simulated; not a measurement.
{"material": "amorphous C₅₅B₄₀H₅ at 2.944 g/cm³", "nominal_atomic_percent": {"B": 40.0, "C": 55.0, "H": 5.0}, "how_its_cells_were_made": "Learned potentials (NEPs) cooled 6 melts of about 103 atoms (starting temperature 4000 K) at 8.8 to 560 K/ps, at the stated density. Of several coolings of each, the amorphous one of lowest energy was annealed by the learned potential PET-MAD. The amorphous ones were 6 from NEP89. VASP, in r²SCAN+rVV10 without spin, then relaxed each glass's atoms at 0 K. Springs hindered gas molecules from forming while it was hot. The density is an input. So fast a quench leaves far more dangling bonds than a real film has, and the composition may really crystallise or unmix.", "cells": 6, "density": {"method": "It's an input.", "g_per_cm3": 2.94}, "pressure": {"method": "The static pressure at that density, in r²SCAN+rVV10 by our DFT code.", "known_error": "It was within 1.5 GPa of VASP's in 19 films. It depends on the quench, and isn't a prediction of a deposited film's stress.", "caution": "Some of these results are doubtful; see the notes after them.", "gpa": 20.4, "notes_on_the_results": {"caution": ["At this density the quenched network is strongly compressed, so the values below aren't those of a film that is free of stress."]}}, "thermal_conductivity": {"method": "Calculated by the harmonic theory of Allen and Feldman, in r²SCAN+rVV10 without spin, by our plane-wave PAW DFT code. That relaxed each cell's atoms again at its volume, to 0.003 eV/Å, and found its force constants by perturbation theory, at 500 eV and the k-point (¼, ¼, ¼). They were interpolated to 4×4×4 wavevectors. The long-ranged forces of the Born charges are left out in every cell, and the levels there are smeared by 0.05 eV. A mode's diffusivity sums its couplings to the others by the heat flux, and we gave that sum's delta function a Gaussian's standard deviation of 2.6 to 2.7 meV, which is four spacings of the lower half of the modes. The modes have Bose–Einstein statistics, and the structure is frozen at every temperature. Anharmonicity, the long free paths of sound waves, any electrons' heat and a film's interfaces are left out.", "known_error": "It failed its check, and can read far too low. For 17 films of silicon nitride, silicon and carbon at room temperature, it gave a median 0.7 of the measured value, and 0.4 to 1.0 for eight in ten. It told them apart no better than one constant does. Hydrogenated silicon came out at a third of the measured value, and a bulk diamond-like carbon at under a tenth. Three carbon films read 0.8 to 1.5 at room temperature, and 0.4 to 0.9 at 100 K.", "numerical_tests": "In tests on ten networks' cells, more k-points moved the value at 300 K by 1% or less, and the Born charges' forces by up to 3%. Twice the atoms raised silicon's by 11%. VASP's force constants, with our own sum, agreed within about 1% in one cell.", "cautions": ["Some of these results are doubtful; see the notes after them."], "at_300_k_w_per_m_k": 2.0, "its_standard_error_over_the_cells": 0.02, "by_cell_at_300_k_w_per_m_k": {"1": 1.97, "2": 1.98, "3": 2.04, "4": 1.96, "5": 1.97, "6": 2.07}, "thermal_diffusivity_at_300_k_mm2_per_s": 0.807, "by_temperature_w_per_m_k": {"100 K": 0.45, "150 K": 0.873, "200 K": 1.3, "250 K": 1.68, "300 K": 2.0, "400 K": 2.46, "500 K": 2.76, "600 K": 2.96}, "notes_on_the_results": {"cautions": ["In cells 1, 2, 3, 4 and 6, halving or doubling the Gaussian changes the value at 300 K by 11 to 15%.", "In every cell, halving or doubling the Gaussian changes the value at 100 K by 28 to 45%.", "Cell 4: Its response to a field was very uneven, or off by over 10% by the program's estimate, so it was run again without the field."]}}, "minimum_thermal_conductivity": {"method": "Cahill and Pohl's formula, for comparison, with the speeds of sound from Voigt's averages of VASP's r²SCAN+rVV10 elastic constants. For those a learned potential proposed how the ions follow a strain.", "known_error": "For 17 films, the value at 300 K was a median 0.75 of the measured one, and 0.55 to 1.5 for eight in ten. It told them apart no better than one constant does.", "longitudinal_and_transverse_speeds_km_per_s": [14.6, 8.64], "at_300_k_w_per_m_k": 1.9, "at_high_temperature_w_per_m_k": 5.3}, "thermodynamics": {"method": "Our harmonic sums over the same r²SCAN+rVV10 modes of our DFT code, at constant volume.", "known_error": "They weren't checked against measurements. They leave out anharmonicity, expansion, the glass transition and the configurational entropy.", "heat_capacity_j_per_g_k": {"100 K": 0.0949, "150 K": 0.249, "200 K": 0.441, "250 K": 0.644, "300 K": 0.841, "400 K": 1.18, "500 K": 1.43, "600 K": 1.62}, "vibrational_entropy_at_300_k_j_per_k_and_mole_of_atoms": 4.95, "zero_point_energy_mev_per_atom": 158.0}, "vibrations": {"method": "Our sums over the same harmonic r²SCAN+rVV10 modes and Allen–Feldman diffusivities of our DFT code, with the cells pooled. A participation ratio is 1 where all atoms share a mode's energy equally.", "known_error": "They weren't checked against measurements. In four cells of various glasses, VASP's wavenumbers agreed within about 5 cm⁻¹ (root mean square). So small a cell describes the lowest band poorly, and overstates a localised mode's participation ratio.", "columns": ["per cent of the modes", "their mean diffusivity in mm²/s", "per cent of the conductivity at 300 K", "their mean participation ratio at Γ"], "by_wavenumber_per_cm": {"0 to 200": [1.4, 3.113, 13.7, 0.17], "200 to 400": [10.0, 1.099, 30.8, 0.4], "400 to 600": [17.8, 0.786, 29.6, 0.47], "600 to 800": [18.4, 0.662, 17.5, 0.5], "800 to 1000": [18.0, 0.401, 6.4, 0.42], "1000 to 1200": [19.1, 0.179, 1.8, 0.33], "1200 to 1400": [11.8, 0.06, 0.2, 0.15], "1400 to 1600": [1.6, 0.007, 0.0, 0.03], "1600 to 1800": [0.3, 0.0, 0.0, 0.01], "1800 to 2000": [0.2, 0.0, 0.0, 0.01], "2000 to 2200": [0.2, 0.0, 0.0, 0.01], "2200 to 2400": [0.1, 0.0, 0.0, 0.01], "2400 to 2600": [0.1, 0.0, 0.0, 0.01], "2600 to 2800": [0.1, 0.0, 0.0, 0.01], "2800 to 3000": [0.2, 0.0, 0.0, 0.01], "3000 to 3200": [0.5, 0.0, 0.0, 0.01], "3200 to 3400": [0.3, 0.0, 0.0, 0.01], "3400 to 3600": [0.1, 0.0, 0.0, 0.01]}}, "run_times": ["r²SCAN+rVV10 relaxation, perturbation theory and Allen–Feldman sums in our DFT code, 6 runs (102 to 106 atoms): 244 to 311 s each on 16 vCPUs (AMD EPYC, Intel Xeon).", "r²SCAN+rVV10 relaxation, perturbation theory with a field and Allen–Feldman sums in our DFT code (102 atoms): 320 s on 16 vCPUs (AMD EPYC)."]}